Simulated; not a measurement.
{"reaction": "[TaO(OH)₃(H₂O)₂] + HCO₃⁻ + H⁺ ⇌ [Ta(HCO₃)(OH)₄(H₂O)] + H₂O", "what": "Exchange of hydroxide, oxide or water for HCO₃⁻, and a proton, to give Ta(V) with 1 × carbonate, at a net charge of 0", "ligand": {"name": "carbonate", "as_a_neutral_molecule": "H₂CO₃", "SMILES_without_its_movable_protons,_and_with_its_donors_numbered": "[O-:1]C([O-:2])=[O:3]"}, "about": "An equilibrium in water at 25 °C and infinite dilution, of the sort that decides what wet etches, cleans and polishes dissolve and keep in solution. A complex here has one central atom, and is given in its lowest form found, with whatever number of bound waters that has. Ions and ligands are crossed to fill series, so many of these species would really precipitate, polymerise or react further, or form too slowly to be seen, and none of that is considered.", "series": ["Exchange of hydroxide, oxide or water for HCO₃⁻, and a proton, to give M(V) with 1 × carbonate, at a net charge of 0", "Exchange of hydroxide, oxide or water for L, with a charge of −1, and a proton, to give Ta(V) with 1 × L, at a net charge of 0", "Exchange of hydroxide, oxide or water for HCO₃⁻, and a proton, to give Ta(V) with n × carbonate, at a net charge of 0", "Exchange of hydroxide, oxide or water for HCO₃⁻, and a proton, to give Ta(V) with 1 × carbonate, at a net charge of q"], "method": {"solvent": "There are two models of the water, both inside a continuum. The fuller one gives each solute 12 explicit outer waters, beyond any that are bound to its centre. The other has no outer waters. The continuum has no hydrogen bonds, and hydrates small or highly charged ions too weakly, so without outer waters a reaction that neutralises charge is often too favourable by many powers of ten.", "structures": "The learned potential OrbMol-v2, with a cheap continuum and corrections from DFT, searched the number of bound waters, the donors, the protons' places, the shape and the conformation. The lowest forms were then relaxed in B3LYP-D4 by PySCF, in C-PCM water with SMD's radii, with def2-SVP on H to F, def2-TZVP on heavier atoms (less the main groups' f functions), and diffuse functions on N, chalcogens and halogens. They were ranked by their free energy in ωB97M-V, the main method, less 8 kJ/mol for each bound water, which is our estimate of its gain from outer waters. The lowest was given outer waters, as were any close second and any likely form with one or two more bound waters, which may last only among outer ones. The lowest of those was then taken, by that method and the potential's vibrations, or by DFT's own where those were in doubt. It's used in every method. The model with no outer waters uses the form from which that cluster was begun, which needn't be its own lowest. Except under its clusters, a species is described below as it is with no outer waters.", "outer_waters": "The learned potential searched about 250 arrangements of the outer waters on that form, and B3LYP-D4 relaxed the whole of the likeliest cluster in which the solute keeps its protons and ligands. Its vibrations are from one-sided differences of DFT's forces, less the potential's estimate of their anharmonic error. A solute X has the chemical potential of X(H₂O)₁₂, less that of (H₂O)₁₂ at a twelfth of the liquid's concentration. One minimum so stands for the liquid's many arrangements. Bound waters may come off as it relaxes, which leaves more than 12 outer ones, and those further ones are subtracted at water's own chemical potential. The solute's conformation isn't searched again among the waters, so it may keep an inner hydrogen bond that they would really open. A free ligand, or an ion with only water's ligands, usually has the mean of two or three independent searches. Any CCSD(T) value with outer waters is ωB97M-V's, plus what CCSD(T) changes in the reaction without them, in which each proton is for this counted as H₃O⁺ less H₂O. There is none if a species has another form among the waters.", "free_energies": "All methods share the terms for nuclear motion: a rigid rotor with B3LYP-D4's unscaled harmonic vibrations, from differences of its forces, with Grimme's free-rotor entropy for modes under about 100 cm⁻¹. Small imaginary wavenumbers, which waters' nearly free turns often give, count as real. The terms include the spin's multiplicity and the symmetry number, which for a complex and its clusters is that of its donors on the nearest ideal polyhedron, halved if it's chiral and its ligand isn't. A linear complex has the whole molecule's, if that is larger. Other forms, conformers and orbital degeneracy aren't counted. Solutes are at 1 mol/L, and water is the pure liquid.", "stand_ins": "So it searched again, with a closed-shell element standing in for the centre, for the outer waters of [TaO(OH)₃(H₂O)₂], and for the outer waters of [Ta(HCO₃)(OH)₄(H₂O)]. DFT relaxed both results with the real element, and the second was taken if it was clearly lower or a new form.", "energies": "Final energies are single points by PySCF, in the def2-TZVPD basis with density fitting, in SMD's continuum of water at 25 °C, with SMD18's radii for Br and I and at least 2 Å for each metal. Elements past Kr have def2's scalar-relativistic core potentials, and there is no other relativity, no spin–orbit coupling and no counterpoise correction. The second continuum is C-PCM, with 1.2 times the van der Waals radii (1.32 Å for H, and at least 2.4 Å for metals) and no surface tensions. The values in a vacuum are on the same structures. There most ions with two or more negative charges don't bind their last electrons, which only the basis holds in. CCSD(T) is a composite estimate of its basis limit in a vacuum, with ωB97M-V's solvation energy added: Hartree–Fock in quadruple zeta, MP2's correlation extrapolated from triple and quadruple zeta (both by PySCF), and Psi4's DLPNO-CCSD(T) less its local MP2 in triple zeta, with its normal cut-offs, but for a tight one on pairs and looser ones on triples. The bases are jun-cc-pV(n+d)Z for H, B to F and Al to Cl, cc-pwCVnZ for the d block, and aug-cc-pwCVnZ less its highest diffuse shell for the heavier p block, with core potentials from Cu on. The d block's outer cores and the heavier p block's d shells are correlated, and other cores are frozen. On 14 small reactions of ours, the local approximation was 0.014 eV (0.6% of their mean size) from canonical CCSD(T) on average, and at most 0.04 eV (3%), and bound every complex a little too weakly. The local approximation can err more for a metal's oxo ions than for other species. On seven such reactions it was within 0.04 eV of canonical CCSD(T) for four, and off by 1.0, 2.2 and 2.3 powers of ten for the rest, the last being for HMnO₄'s pKa with no outer waters, which it puts at −2.0 against the canonical −4.3 (about 50% off).", "water": "With outer waters, a water molecule's chemical potential is the step from (H₂O)₁₂ to (H₂O)₁₃, by the means of about 16 searches of each. Without them, it's that of one molecule in the continuum, at 55.34 mol/L.", "protons": "With outer waters, the proton's chemical potential is calculated, as the step from (H₂O)₁₂ to H⁺(H₂O)₁₂. Without them it isn't calculated: its hydration free energy is −1112.5 kJ/mol, which Tissandier and colleagues derived from measurements (as given by Kelly, Cramer and Truhlar, J. Phys. Chem. B 111, 408).", "properties": "Charges, spins and Wiberg's bond orders are of ωB97M-V's orbitals in SMD, in intrinsic atomic orbitals that are built on the free atoms' Hartree–Fock orbitals. The frontier levels are that calculation's too, where the lowest empty one is often a diffuse state, and the dipole is about the centre of mass.", "tests": "Of 464 species that were searched again with twice the starts, 13 came out over 14 kJ/mol lower with outer waters, which is 2.5 powers of ten in a constant, and 13 as much higher. The largest fall was 25 kJ/mol. Of 925 searches of outer waters on ions that had several, 1 ended over 25 kJ/mol above their middle one, or the lower of two. Such a stray is left out, but wouldn't be noticed in a complex with a ligand, which nearly always has only one. In 189 reactions with no outer waters, ωB97M-V/def2-QZVPPD was 2.9 kJ/mol from the main method on average (4.2% of their free energies' mean size). In 189 reactions with no outer waters, ωB97M-V by Psi4 was 0.9 kJ/mol from the main method on average (1.3% of their free energies' mean size).", "runs": "The runs below include those on rival forms, whose warnings needn't apply to the forms that are used."}, "results": [{"model": "with 12 outer waters", "equation": "[TaO(OH)₃(H₂O)₂] + HCO₃⁻ + H⁺ ⇌ [Ta(HCO₃)(OH)₄(H₂O)] + H₂O", "known_error": "We found too few measured constants of this sort to check it. As a rough guide, this is the check of our binding constants. Against 553 binding constants that were measured, or follow from measured constants, ωB97M-V's values with 12 outer waters were 2.5 powers of ten off on average (50% of their mean size), with a mean error of +1.8.", "scatter": "Independent searches of one solute's outer waters scatter by about 6 kJ/mol, which here is a standard deviation of about 1.4 in the value.", "log₁₀ K of exchange": {"ωB97M-V": 6.4, "PBE0-D3(BJ)": 5.9, "r²SCAN-D4": 5.2}}, {"model": "with no outer waters", "equation": "[TaO(OH)₃(H₂O)₂] + HCO₃⁻ + H⁺ ⇌ [Ta(HCO₃)(OH)₄(H₂O)] + H₂O", "known_error": "We found too few measured constants of this sort to check it. As a rough guide, this is the check of our binding constants. Against 553 binding constants that were measured, or follow from measured constants, ωB97M-V's values with no outer waters were 9.3 powers of ten off on average (185% of their mean size), with a mean error of +9.3.", "log₁₀ K of exchange": {"ωB97M-V": 6.6, "PBE0-D3(BJ)": 9.4, "r²SCAN-D4": 8.8, "LC-ωPBE-D3(BJ)": 9.8}, "in_another_continuum": {"ωB97M-V in C-PCM": 10.4}}], "free_energy's_parts_kJ_per_mol": {"ωB97M-V energy in a vacuum": -1535.3, "ωB97M-V SMD solvation": 317.4, "the protons' cited hydration": 1112.5, "B3LYP-D4 nuclear motion, with spin and symmetry": 67.4, "total with no outer waters": -38.0, "ωB97M-V change to the model with outer waters": 1.6, "total with 12 outer waters": -36.3}, "species": [{"species": "[TaO(OH)₃(H₂O)₂]", "spin": "singlet", "coordination_number": 6, "shape": "distorted octahedral", "opposite_each_other": ["H₂O and O", "H₂O and OH", "OH and OH"], "bonds_to_the_centre": [{"donor": "O", "B3LYP-D4_lengths_Å": [1.771], "ωB97M-V_bond_orders": [1.7]}, {"donor": "OH", "B3LYP-D4_lengths_Å": [1.96, 1.98, 1.981], "ωB97M-V_bond_orders": [0.83, 0.78, 0.77]}, {"donor": "H₂O", "B3LYP-D4_lengths_Å": [2.268, 2.445], "ωB97M-V_bond_orders": [0.3, 0.19]}], "ωB97M-V_charges_e": {"Ta": 1.89, "OH, on average": -0.46, "H₂O, on average": 0.16, "O": -0.81}, "most_positive_proton": {"on": "O", "ωB97M-V_charge_e": 0.441, "B3LYP-D4_bond_length_Å": 0.971}, "ωB97M-V_levels_eV": {"highest filled": -10.552, "lowest empty": 0.612}, "ωB97M-V_dipole_D": 18.75, "ωB97M-V_SMD_solvation_energy_kJ_per_mol": -246.6, "CCSD_T1_diagnostic": 0.0189, "B3LYP-D4_zero_point_energy_kJ_per_mol": 237.2, "symmetry_number": 1, "searched": {"relaxations by the learned potential": 264, "constitutions ranked by DFT": 14, "forms that DFT began to relax": 7}, "other_forms": [{"form": "[Ta(OH)₅(H₂O)]", "spin": "singlet", "shape": "octahedral", "donors": {"OH": 5, "H₂O": 1}, "free_energy_above_it_with_no_outer_waters_kJ_per_mol": {"ωB97M-V": -6.3, "PBE0-D3(BJ)": -4.6, "r²SCAN-D4": -7.1, "LC-ωPBE-D3(BJ)": -8.1}}, {"form": "[Ta(OH)₅]", "spin": "singlet", "shape": "trigonal bipyramidal", "donors": {"OH": 5}, "free_energy_above_it_with_no_outer_waters_kJ_per_mol": {"ωB97M-V": 4.1, "PBE0-D3(BJ)": -0.4, "r²SCAN-D4": 3.8, "LC-ωPBE-D3(BJ)": -0.5}}], "forms_compared_with_outer_waters": {"about": "Each is from its own search, and as DFT left it. Their free energies are by ωB97M-V and the learned potential's vibrations, and are unsure by about 10 kJ/mol. ", "forms": [{"form": "[TaO(OH)₃(H₂O)₂]", "spin": "singlet", "shape": "octahedral", "donors": {"OH": 3, "H₂O": 2, "O": 1}, "free_energy_kJ_per_mol": 0}, {"form": "[Ta(OH)₅(H₂O)]", "spin": "singlet", "shape": "octahedral", "donors": {"OH": 5, "H₂O": 1}, "free_energy_kJ_per_mol": 1}]}, "its_clusters_with_outer_waters": [{"hydrogen_bonds_given_to_the_outer_waters": 6, "hydrogen_bonds_taken_from_them": 4, "ωB97M-V_charge_on_them_e": 0.1, "B3LYP-D4_bonds_to_the_centre_Å": {"O": [1.796], "OH": [1.96, 1.962, 2.007], "H₂O": [2.196, 2.381]}, "ωB97M-V_chemical_potential_less_that_with_no_outer_waters_kJ_per_mol": -24.8}, {"hydrogen_bonds_given_to_the_outer_waters": 7, "hydrogen_bonds_taken_from_them": 6, "ωB97M-V_charge_on_them_e": 0.1, "B3LYP-D4_bonds_to_the_centre_Å": {"O": [1.787], "OH": [1.928, 1.988, 2.009], "H₂O": [2.242, 2.423]}, "ωB97M-V_chemical_potential_less_that_with_no_outer_waters_kJ_per_mol": -14.5}]}, {"species": "HCO₃⁻", "spin": "singlet", "the_ligands'_movable_protons_are_on": {"O": 1}, "most_positive_proton": {"on": "O", "ωB97M-V_charge_e": 0.414, "B3LYP-D4_bond_length_Å": 0.972}, "ωB97M-V_most_negative_donor's_charge_e": -0.8, "ωB97M-V_levels_eV": {"highest filled": -9.707, "lowest empty": 1.004}, "ωB97M-V_dipole_D": 4.53, "ωB97M-V_SMD_solvation_energy_kJ_per_mol": -300.4, "CCSD_T1_diagnostic": 0.0161, "B3LYP-D4_zero_point_energy_kJ_per_mol": 67.7, "symmetry_number": 1, "searched": {"relaxations by the learned potential": 132, "constitutions ranked by DFT": 1, "forms that DFT began to relax": 1}, "its_clusters_with_outer_waters": [{"hydrogen_bonds_given_to_the_outer_waters": 1, "hydrogen_bonds_taken_from_them": 5, "ωB97M-V_charge_on_them_e": -0.24, "ωB97M-V_chemical_potential_less_that_with_no_outer_waters_kJ_per_mol": 4.0}, {"hydrogen_bonds_given_to_the_outer_waters": 1, "hydrogen_bonds_taken_from_them": 6, "ωB97M-V_charge_on_them_e": -0.27, "ωB97M-V_chemical_potential_less_that_with_no_outer_waters_kJ_per_mol": -8.4}, {"hydrogen_bonds_given_to_the_outer_waters": 1, "hydrogen_bonds_taken_from_them": 5, "ωB97M-V_charge_on_them_e": -0.25, "ωB97M-V_chemical_potential_less_that_with_no_outer_waters_kJ_per_mol": -4.6}]}, {"species": "[Ta(HCO₃)(OH)₄(H₂O)]", "spin": "singlet", "coordination_number": 6, "shape": "distorted octahedral", "opposite_each_other": ["H₂O and OH", "O of HCO₃ and OH", "OH and OH"], "bonds_to_the_centre": [{"donor": "O of HCO₃", "B3LYP-D4_lengths_Å": [2.049], "ωB97M-V_bond_orders": [0.58]}, {"donor": "OH", "B3LYP-D4_lengths_Å": [1.916, 1.922, 1.923, 2.006], "ωB97M-V_bond_orders": [0.95, 0.95, 0.94, 0.7]}, {"donor": "H₂O", "B3LYP-D4_lengths_Å": [2.29], "ωB97M-V_bond_orders": [0.29]}], "ωB97M-V_charges_e": {"Ta": 2.01, "HCO₃": -0.7, "OH, on average": -0.37, "H₂O": 0.19}, "the_ligands'_movable_protons_are_on": {"O": 1}, "most_positive_proton": {"on": "O", "ωB97M-V_charge_e": 0.443, "B3LYP-D4_bond_length_Å": 0.972}, "ωB97M-V_levels_eV": {"highest filled": -10.803, "lowest empty": 0.63}, "ωB97M-V_dipole_D": 16.67, "ωB97M-V_SMD_solvation_energy_kJ_per_mol": -198.9, "CCSD_T1_diagnostic": 0.018, "B3LYP-D4_zero_point_energy_kJ_per_mol": 274.3, "symmetry_number": 1, "searched": {"relaxations by the learned potential": 176, "constitutions ranked by DFT": 26, "forms that DFT began to relax": 9}, "other_forms": [{"form": "[Ta(CO₃)(OH)₃(H₂O)]", "spin": "singlet", "shape": "octahedral", "donors": {"O of CO₃": 2, "OH": 3, "H₂O": 1}, "free_energy_above_it_with_no_outer_waters_kJ_per_mol": {"ωB97M-V": -7.3, "PBE0-D3(BJ)": -6.0, "r²SCAN-D4": -3.5, "LC-ωPBE-D3(BJ)": -7.4}}, {"form": "[Ta(CO₃)(OH)₃(H₂O)₂]", "spin": "singlet", "shape": "pentagonal bipyramidal", "donors": {"O of CO₃": 2, "OH": 3, "H₂O": 2}, "free_energy_above_it_with_no_outer_waters_kJ_per_mol": {"ωB97M-V": 3.6, "PBE0-D3(BJ)": 9.0, "r²SCAN-D4": 4.1, "LC-ωPBE-D3(BJ)": 8.4}}], "B3LYP-D4_harmonic_wavenumbers_cm⁻¹": "46 78 110 128 149 158 175 203 211 213 234 241 263 273 303 308 326 336 347 386 477 484 521 538 628 636 643 673 714 724 740 811 899 1074 1277 1464 1603 1696 2950 3743 3799 3808 3813 3821 3828", "B3LYP-D4_atoms_Å": "Ta 0.000 0.000 0.000; O 3.333 -1.047 0.542; C 3.163 -0.130 -0.408; O 1.927 0.223 -0.659; O 4.129 0.341 -1.002; O -0.516 1.784 -0.500; O 0.751 1.172 1.818; O -0.421 -0.910 -1.634; O -1.646 -0.374 0.921; O 0.847 -1.460 1.084; H 2.428 -1.326 0.895; H 0.955 0.670 2.625; H 0.268 1.967 2.099; H -0.495 2.645 -0.059; H 0.516 -1.705 1.960; H -1.296 -1.266 -1.851; H -1.826 -1.124 1.506", "forms_compared_with_outer_waters": {"about": "Each is from its own search, and as DFT left it. Their free energies are by ωB97M-V and the learned potential's vibrations, and are unsure by about 10 kJ/mol. ", "forms": [{"form": "[Ta(HCO₃)(OH)₄(H₂O)]", "spin": "singlet", "shape": "octahedral", "donors": {"O of HCO₃": 1, "OH": 4, "H₂O": 1}, "the_ligands'_movable_protons_are_on": {"O": 1}, "free_energy_kJ_per_mol": 0}, {"form": "[Ta(CO₃)(OH)₃(H₂O)]", "spin": "singlet", "shape": "octahedral", "donors": {"O of CO₃": 2, "OH": 3, "H₂O": 1}, "free_energy_kJ_per_mol": 10}]}, "its_clusters_with_outer_waters": [{"hydrogen_bonds_given_to_the_outer_waters": 6, "hydrogen_bonds_taken_from_them": 6, "ωB97M-V_charge_on_them_e": 0.18, "B3LYP-D4_bonds_to_the_centre_Å": {"O of HCO₃": [2.079], "OH": [1.876, 1.936, 1.951, 2.033], "H₂O": [2.228]}, "ωB97M-V_chemical_potential_less_that_with_no_outer_waters_kJ_per_mol": -23.0}], "the_first_cluster's_B3LYP-D4_atoms_Å": "Ta 0.000 0.000 0.000; O 3.011 -1.705 -0.486; C 2.835 -0.578 -1.174; O 1.613 -0.161 -1.303; O 3.805 0.016 -1.658; O -0.112 1.928 -0.139; O 1.662 0.587 1.363; O -1.221 -0.408 -1.365; O -1.142 -0.133 1.576; O 0.656 -1.860 0.491; H 2.120 -1.955 -0.055; H 1.964 0.006 2.118; H 1.528 1.501 1.730; H 0.216 2.563 0.529; H 0.527 -2.154 1.421; H -1.447 -1.194 -1.954; H -0.927 -0.804 2.260; O 4.564 2.939 0.953; H 3.887 2.938 0.238; H 5.023 2.071 0.842; O -0.006 -3.943 -1.193; H 0.216 -3.222 -0.554; H -0.423 -4.635 -0.659; O 0.998 3.065 2.166; H 1.784 3.329 2.699; H 0.270 2.820 2.783; O 0.125 -2.032 3.191; H -0.040 -2.800 3.757; H 1.011 -1.675 3.443; O -1.662 -2.535 -2.817; H -2.574 -2.858 -2.753; H -1.120 -3.157 -2.264; O 2.809 2.721 -1.227; H 3.183 1.869 -1.531; H 1.898 2.494 -0.972; O 2.563 -0.851 3.405; H 2.876 -0.137 4.019; H 3.367 -1.228 2.976; O 3.396 1.200 4.985; H 2.757 1.408 5.684; H 3.427 2.010 4.417; O 5.758 0.506 0.383; H 5.526 -0.209 1.011; H 5.199 0.309 -0.397; O 3.445 3.394 3.334; H 3.815 4.216 3.687; H 3.913 3.228 2.465; O 4.668 -1.678 1.829; H 4.166 -1.830 1.001; H 5.187 -2.484 1.970; O -1.255 2.044 3.339; H -1.259 1.280 2.716; H -1.220 1.645 4.221"}], "run_times": ["a search by a learned potential (OrbMol-v2, with a cheap continuum), with single points by B3LYP-D4 in C-PCM water in PySCF, 3 runs (3 to 14 atoms): 18 to 81 s each on 8 vCPUs (AMD EPYC, Intel Xeon).", "relaxation of the likeliest forms by B3LYP-D4 in C-PCM water, in PySCF, 2 runs (14 to 20 atoms): 387 to 482 s each on 8 vCPUs (AMD EPYC).", "a search by a learned potential (OrbMol-v2, with a cheap continuum), with single points and forces by B3LYP-D4 in C-PCM water in PySCF, 2 runs (20 atoms): 181 to 879 s each on 8 vCPUs (AMD EPYC).", "relaxation of the likeliest forms by B3LYP-D4 in C-PCM water, in PySCF, 3 runs (3 to 11 atoms): 17 to 44 s each on 4 vCPUs (AMD EPYC, Intel Xeon).", "vibrations by B3LYP-D4 in C-PCM water, in PySCF, 3 runs (3 to 11 atoms): 5 to 230 s each on 4 vCPUs (AMD EPYC, Intel Xeon).", "def2-TZVPD single points in PySCF, in four functionals in SMD water, and in ωB97M-V also in C-PCM and a vacuum, 11 runs (3 to 17 atoms): 11 to 427 s each on 4 vCPUs (AMD EPYC, Intel Xeon).", "vibrations by B3LYP-D4 in C-PCM water, in PySCF, 5 runs (14 to 17 atoms): 143 to 460 s each on 16 vCPUs (AMD EPYC).", "a search for forms with more bound waters by a learned potential (OrbMol-v2, with a cheap continuum), with single points by B3LYP-D4 in C-PCM water in PySCF, 2 runs (17 to 20 atoms): 41 to 70 s each on 8 vCPUs (AMD EPYC).", "a search of outer waters by a learned potential (OrbMol-v2, with a cheap continuum), 10 runs (41 to 56 atoms): 566 to 1,644 s each on 32 vCPUs (AMD EPYC, Intel Xeon).", "relaxation with outer waters by B3LYP-D4 in C-PCM water, in PySCF, 17 runs (41 to 56 atoms): 287 to 2,028 s each on 16 vCPUs (AMD EPYC, Intel Xeon).", "a search of outer waters by a learned potential (OrbMol-v2, with a cheap continuum), with a closed-shell stand-in for the centre, 7 runs (50 to 56 atoms): 695 to 1,637 s each on 32 vCPUs (AMD EPYC, Intel Xeon).", "def2-TZVPD single points in PySCF, in three functionals in SMD water, 5 runs (50 atoms): 920 to 1,145 s each on 16 vCPUs (AMD EPYC).", "vibrations with outer waters by B3LYP-D4 in C-PCM water, in PySCF, 9 runs (41 to 53 atoms): 1,123 to 2,852 s each on 32 vCPUs (AMD EPYC, Intel Xeon).", "def2-TZVPD single points in PySCF, in three functionals in SMD water, 3 runs (41 atoms): 730 to 974 s each on 8 vCPUs (AMD EPYC, Intel Xeon).", "def2-TZVPD single points in PySCF, in three functionals in SMD water, 2 runs (53 to 56 atoms): 704 to 1,154 s each on 32 vCPUs (AMD EPYC)."]}